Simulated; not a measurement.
{"formula": "Y4Rh2Pd", "space_group": "I-42d", "property": "electric field gradients and quadrupole couplings", "method": {"name": "r²SCAN", "program": "our DFT code", "known_error": "In our tests on 74 crystals, 83 quadrupole couplings of various elements lay typically 10% from the measured ones, and within 25% four times in five, though small ones can be far off."}, "notes": ["The gradients are for atoms at rest. Vzz is the tensor's principal value of largest size. A coupling is the size of eQVzz/h, for the isotope's tabulated quadrupole moment Q (Stone, IAEA, INDC(NDS)-0833, 2021).", "The gradient at Pd is what is left of large parts that cancel. In our repeats of gradients over 0.3 × 10²¹ V/m² that passed our other checks, our DFT code's and VASP's sizes differed by over a quarter at 3 of 36 sites of Pd and 12 of 55 of Pt."], "caution": "Some of these results are doubtful; see the notes after them.", "structure": {"cell": {"a": 8.662, "c": 8.593}, "sites": [["Y", "16e", 0.0603, 0.188, 0.3205], ["Rh", "8d", 0.3697, 0.25, 0.125], ["Pd", "4a", 0, 0, 0]], "relaxed_in": "r²SCAN", "starting_structure": "a calculated one from the Alexandria database"}, "values": {"sites": {"Y": {"Vzz_1e21_V_per_m2": -3.92, "asymmetry": 0.24}, "Rh": {"Vzz_1e21_V_per_m2": -13.2, "asymmetry": 0.14}, "Pd": {"Vzz_1e21_V_per_m2": -11.2, "asymmetry": 0.0, "Vzz_axis": "along c", "isotope": "105Pd", "quadrupole_coupling_size_MHz": 179, "highest_NQR_line_MHz": 53.6}}}, "ground_state": {"method": "r²SCAN", "program": "our DFT code", "energy_above_hull_meV_per_atom": 44, "magnetic_order": "none"}, "notes_on_the_results": {"notes": ["By Löwdin's projections, Pd's d orbitals hold 9.35 electrons, and dxy + dx²−y² − (dxz + dyz)/2 − dz² is −0.03, with z along the axis of Vzz. These counts move charge from anions to cations, so they compare only between sites with like neighbours, and to about 0.03 electron. A positive imbalance makes Vzz more positive, but uneven p orbitals, which aren't counted, often outweigh it.", "At Y and Rh, a coarser mesh of k-points may change the gradient by up to a quarter, or by 0.04 × 10²¹ V/m² where it is small."]}, "run_times": {"this_property": ["Our DFT code, r²SCAN single point with electric field gradients (14 atoms, 576 k-points): 31 s on 16 vCPUs (Intel Xeon).", "Our DFT code, r²SCAN single point with electric field gradients (14 atoms, 256 k-points): 71 s on 4 vCPUs (Intel Xeon).", "Our DFT code, r²SCAN single point (14 atoms, 256 k-points): 86 s on 4 vCPUs (Intel Xeon).", "Together these used 19 vCPU-minutes."]}}